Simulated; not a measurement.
{"formula": "La2WO6", "space_group": "P2_12_12_1", "property": "Raman spectrum", "method": {"name": "harmonic modes at Γ, from force constants, Born charges and Raman tensors by perturbation theory in r²SCAN, with Placzek's formula for a powder's areas at 532 nm and 300 K, off resonance", "program": "The DFT code, with our own scripts for the modes, their symmetries and their areas", "known_error": "In our tests on 40 insulators, half of 110 measured Raman lines were met within 1.4%, and nine in ten within 7%; the line of largest area was the one that is measured strongest in 8 of 10 crystals (whose spectra we took from memory), and no efficiency was set against a measured one."}, "notes": ["Strongest means of largest area. Widths aren't calculated, and a narrow line may stand taller.", "Only a few kinds of bond are examined in naming a mode's motion, so it may also stretch others.", "Polar modes are given at their transverse frequencies, with only the Raman area that is scattered within about 15 cm⁻¹ of those. Their longitudinal and oblique waves scatter at other frequencies, and are left out of the lines, the total and the shares.", "Stability away from Γ wasn't calculated.", "The values leave out spin–orbit coupling.", "The remaining notes are on the crystal's structure and ground state.", "A crystal with this formula and space group has been made, but this one began from another, predicted structure, and needn't have the same arrangement of atoms.", "In a wide-gap oxide of Ti, V, Nb, Ta, Mo or W, the gap in r²SCAN is typically 0 to 15% below the measured edge of absorption, by our tests."], "structure": {"cell": {"a": 5.473, "b": 9.418, "c": 10.378}, "sites": [["La", "4a", 0.0276, 0.1051, 0.4583], ["La", "4a", 0.0241, 0.2202, 0.8657], ["W", "4a", 0.0413, 0.4963, 0.3555], ["O", "4a", 0.0647, 0.8527, 0.0211], ["O", "4a", 0.1727, 0.9513, 0.2771], ["O", "4a", 0.1803, 0.6343, 0.2455], ["O", "4a", 0.2041, 0.6359, 0.8245], ["O", "4a", 0.2151, 0.1099, 0.0606], ["O", "4a", 0.2526, 0.5884, 0.4897]], "relaxed_in": "r²SCAN", "starting_structure": "a calculated one from the Alexandria database"}, "values": {"lines_allowed_by_symmetry": 105, "strongest_line_cm-1": 806, "strongest_line_percent_of_area": 20, "strongest_line_efficiency_1e-9_per_cm_per_sr": 240, "total_efficiency_1e-9_per_cm_per_sr": 1200, "lines": [{"frequency_cm-1": 55, "symmetry": "A", "area_percent_of_strongest": 2, "kinetic_energy_and_motion": "La 43%, W 38%, O 18%"}, {"frequency_cm-1": 63, "symmetry": "B1", "area_percent_of_strongest": 3, "kinetic_energy_and_motion": "La 63%, W 28%"}, {"frequency_cm-1": 70, "symmetry": "A", "area_percent_of_strongest": 4, "kinetic_energy_and_motion": "La 51%, W 35%"}, {"frequency_cm-1": 73, "symmetry": "B1", "area_percent_of_strongest": 4, "kinetic_energy_and_motion": "W 52%, La 33%; shifts WO₆ groups"}, {"frequency_cm-1": 74, "symmetry": "B2", "area_percent_of_strongest": "<1", "kinetic_energy_and_motion": "W 40%, La 38%, O 22%; shifts WO₆ groups"}, {"frequency_cm-1": 85, "symmetry": "A", "area_percent_of_strongest": 16, "kinetic_energy_and_motion": "La 52%, W 39%"}, {"frequency_cm-1": 87, "symmetry": "B1", "area_percent_of_strongest": 1, "kinetic_energy_and_motion": "La 65%, O 18%, W 17%"}, {"frequency_cm-1": 92, "symmetry": "B3", "area_percent_of_strongest": 3, "kinetic_energy_and_motion": "La 69%, O 27%"}, {"frequency_cm-1": 92, "symmetry": "B2", "area_percent_of_strongest": 1, "kinetic_energy_and_motion": "La 70%, W 18%"}, {"frequency_cm-1": 93, "symmetry": "B3", "area_percent_of_strongest": 12, "kinetic_energy_and_motion": "La 75%, O 21%"}, {"frequency_cm-1": 97, "symmetry": "A", "area_percent_of_strongest": 10, "kinetic_energy_and_motion": "La 78%"}, {"frequency_cm-1": 99, "symmetry": "B2", "area_percent_of_strongest": "<1", "kinetic_energy_and_motion": "La 70%, W 22%"}, {"frequency_cm-1": 103, "symmetry": "A", "area_percent_of_strongest": 13, "kinetic_energy_and_motion": "La 91%"}, {"frequency_cm-1": 107, "symmetry": "B3", "area_percent_of_strongest": "<1", "kinetic_energy_and_motion": "La 43%, W 41%, O 16%"}, {"frequency_cm-1": 110, "symmetry": "B3", "area_percent_of_strongest": 2, "kinetic_energy_and_motion": "La 63%, W 23%"}, {"frequency_cm-1": 117, "symmetry": "B1", "area_percent_of_strongest": "<1", "kinetic_energy_and_motion": "La 79%, O 19%"}, {"frequency_cm-1": 119, "symmetry": "B2", "area_percent_of_strongest": 2, "kinetic_energy_and_motion": "O 47%, La 41%"}, {"frequency_cm-1": 121, "symmetry": "A", "area_percent_of_strongest": 14, "kinetic_energy_and_motion": "O 47%, La 40%"}, {"frequency_cm-1": 126, "symmetry": "B3", "area_percent_of_strongest": 7, "kinetic_energy_and_motion": "W 34%, O 33%, La 33%"}, {"frequency_cm-1": 132, "symmetry": "A", "area_percent_of_strongest": 11, "kinetic_energy_and_motion": "La 78%"}, {"frequency_cm-1": 133, "symmetry": "B1", "area_percent_of_strongest": "<1", "kinetic_energy_and_motion": "O 48%, La 34%, W 18%"}, {"frequency_cm-1": 137, "symmetry": "B2", "area_percent_of_strongest": 1, "kinetic_energy_and_motion": "La 79%"}, {"frequency_cm-1": 139, "symmetry": "B1", "area_percent_of_strongest": 4, "kinetic_energy_and_motion": "O 58%, La 39%"}, {"frequency_cm-1": 146, "symmetry": "A", "area_percent_of_strongest": 2, "kinetic_energy_and_motion": "O 56%, La 31%"}, {"frequency_cm-1": 149, "symmetry": "B3", "area_percent_of_strongest": 1, "kinetic_energy_and_motion": "La 56%, O 25%, W 18%"}, {"frequency_cm-1": 154, "symmetry": "B3", "area_percent_of_strongest": "<1", "kinetic_energy_and_motion": "La 37%, O 35%, W 28%"}, {"frequency_cm-1": 155, "symmetry": "A", "area_percent_of_strongest": 2, "kinetic_energy_and_motion": "O 50%, La 36%"}, {"frequency_cm-1": 157, "symmetry": "B2", "area_percent_of_strongest": "<1", "kinetic_energy_and_motion": "La 37%, O 33%, W 30%"}, {"frequency_cm-1": 160, "symmetry": "B1", "area_percent_of_strongest": "<1", "kinetic_energy_and_motion": "O 47%, La 38%"}, {"frequency_cm-1": 162, "symmetry": "B3", "area_percent_of_strongest": "<1", "kinetic_energy_and_motion": "La 71%, O 21%"}, {"frequency_cm-1": 167, "symmetry": "B2", "area_percent_of_strongest": 2, "kinetic_energy_and_motion": "La 57%, O 29%"}, {"frequency_cm-1": 168, "symmetry": "B2", "area_percent_of_strongest": 9, "kinetic_energy_and_motion": "O 55%, La 30%"}, {"frequency_cm-1": 169, "symmetry": "B1", "area_percent_of_strongest": 2, "kinetic_energy_and_motion": "La 56%, O 25%, W 19%"}, {"frequency_cm-1": 174, "symmetry": "B2", "area_percent_of_strongest": 1, "kinetic_energy_and_motion": "La 86%"}, {"frequency_cm-1": 181, "symmetry": "B1", "area_percent_of_strongest": 1, "kinetic_energy_and_motion": "La 82%, O 15%"}, {"frequency_cm-1": 184, "symmetry": "A", "area_percent_of_strongest": 8, "kinetic_energy_and_motion": "O 47%, La 36%, W 18%"}, {"frequency_cm-1": 196, "symmetry": "B3", "area_percent_of_strongest": "<1", "kinetic_energy_and_motion": "La 63%, O 28%"}, {"frequency_cm-1": 202, "symmetry": "B3", "area_percent_of_strongest": "<1", "kinetic_energy_and_motion": "O 65%, W 20%"}, {"frequency_cm-1": 211, "symmetry": "A", "area_percent_of_strongest": 6, "kinetic_energy_and_motion": "O 65%, La 23%"}, {"frequency_cm-1": 211, "symmetry": "B1", "area_percent_of_strongest": 5, "kinetic_energy_and_motion": "O 73%, La 20%; stretches La–O"}, {"frequency_cm-1": 225, "symmetry": "A", "area_percent_of_strongest": 6, "kinetic_energy_and_motion": "O 54%, W 25%, La 22%"}, {"frequency_cm-1": 226, "symmetry": "B2", "area_percent_of_strongest": "<1", "kinetic_energy_and_motion": "O 69%, La 17%"}, {"frequency_cm-1": 231, "symmetry": "B3", "area_percent_of_strongest": "<1", "kinetic_energy_and_motion": "O 73%, W 17%"}, {"frequency_cm-1": 232, "symmetry": "B2", "area_percent_of_strongest": 2, "kinetic_energy_and_motion": "O 68%, W 21%"}, {"frequency_cm-1": 239, "symmetry": "B1", "area_percent_of_strongest": 2, "kinetic_energy_and_motion": "O 70%, W 15%"}, {"frequency_cm-1": 264, "symmetry": "B3", "area_percent_of_strongest": "<1", "kinetic_energy_and_motion": "O 91%; bends WO₆ groups"}, {"frequency_cm-1": 265, "symmetry": "A", "area_percent_of_strongest": "<1", "kinetic_energy_and_motion": "O 95%; bends WO₆ groups"}, {"frequency_cm-1": 268, "symmetry": "B1", "area_percent_of_strongest": "<1", "kinetic_energy_and_motion": "O 78%; bends WO₆ groups"}, {"frequency_cm-1": 270, "symmetry": "B2", "area_percent_of_strongest": 2, "kinetic_energy_and_motion": "O 84%; bends WO₆ groups"}, {"frequency_cm-1": 272, "symmetry": "A", "area_percent_of_strongest": 3, "kinetic_energy_and_motion": "O 86%; bends WO₆ groups"}, {"frequency_cm-1": 275, "symmetry": "B2", "area_percent_of_strongest": "<1", "kinetic_energy_and_motion": "O 95%; bends WO₆ groups"}, {"frequency_cm-1": 275, "symmetry": "B1", "area_percent_of_strongest": "<1", "kinetic_energy_and_motion": "O 89%; bends WO₆ groups"}, {"frequency_cm-1": 278, "symmetry": "B3", "area_percent_of_strongest": "<1", "kinetic_energy_and_motion": "O 83%; bends WO₆ groups"}, {"frequency_cm-1": 293, "symmetry": "B2", "area_percent_of_strongest": 5, "kinetic_energy_and_motion": "O 98%; bends WO₆ groups"}, {"frequency_cm-1": 300, "symmetry": "B3", "area_percent_of_strongest": 2, "kinetic_energy_and_motion": "O 99%; bends WO₆ groups"}, {"frequency_cm-1": 301, "symmetry": "B1", "area_percent_of_strongest": 12, "kinetic_energy_and_motion": "O 95%; bends WO₆ groups"}, {"frequency_cm-1": 312, "symmetry": "A", "area_percent_of_strongest": 4, "kinetic_energy_and_motion": "O 98%; bends WO₆ groups"}, {"frequency_cm-1": 320, "symmetry": "B2", "area_percent_of_strongest": 3, "kinetic_energy_and_motion": "O 85%; bends WO₆ groups"}, {"frequency_cm-1": 323, "symmetry": "B3", "area_percent_of_strongest": 1, "kinetic_energy_and_motion": "O 90%; bends WO₆ groups"}, {"frequency_cm-1": 328, "symmetry": "A", "area_percent_of_strongest": 7, "kinetic_energy_and_motion": "O 84%; bends WO₆ groups"}, {"frequency_cm-1": 331, "symmetry": "B1", "area_percent_of_strongest": "<1", "kinetic_energy_and_motion": "O 72%, W 25%; bends WO₆ groups"}, {"frequency_cm-1": 340, "symmetry": "A", "area_percent_of_strongest": 3, "kinetic_energy_and_motion": "O 90%; bends WO₆ groups"}, {"frequency_cm-1": 341, "symmetry": "B2", "area_percent_of_strongest": 1, "kinetic_energy_and_motion": "O 90%; bends WO₆ groups"}, {"frequency_cm-1": 345, "symmetry": "B1", "area_percent_of_strongest": "<1", "kinetic_energy_and_motion": "O 81%, W 15%; bends WO₆ groups"}, {"frequency_cm-1": 364, "symmetry": "A", "area_percent_of_strongest": 12, "kinetic_energy_and_motion": "O 78%, W 19%; bends WO₆ groups"}, {"frequency_cm-1": 370, "symmetry": "B3", "area_percent_of_strongest": 10, "kinetic_energy_and_motion": "O 97%; bends WO₆ groups"}, {"frequency_cm-1": 389, "symmetry": "B1", "area_percent_of_strongest": 1, "kinetic_energy_and_motion": "O 92%; bends WO₆ groups"}, {"frequency_cm-1": 403, "symmetry": "B2", "area_percent_of_strongest": 2, "kinetic_energy_and_motion": "O 93%; bends WO₆ groups"}, {"frequency_cm-1": 416, "symmetry": "B3", "area_percent_of_strongest": 1, "kinetic_energy_and_motion": "O 94%; bends WO₆ groups"}, {"frequency_cm-1": 418, "symmetry": "B1", "area_percent_of_strongest": 2, "kinetic_energy_and_motion": "O 95%; bends WO₆ groups"}, {"frequency_cm-1": 434, "symmetry": "A", "area_percent_of_strongest": 12, "kinetic_energy_and_motion": "O 99%; bends WO₆ groups"}, {"frequency_cm-1": 443, "symmetry": "B2", "area_percent_of_strongest": 2, "kinetic_energy_and_motion": "O 95%; bends WO₆ groups"}, {"frequency_cm-1": 450, "symmetry": "B3", "area_percent_of_strongest": 1, "kinetic_energy_and_motion": "O 96%; bends WO₆ groups"}, {"frequency_cm-1": 471, "symmetry": "A", "area_percent_of_strongest": 22, "kinetic_energy_and_motion": "O 98%; bends WO₆ groups"}, {"frequency_cm-1": 477, "symmetry": "B2", "area_percent_of_strongest": 6, "kinetic_energy_and_motion": "O 96%; bends WO₆ groups"}, {"frequency_cm-1": 478, "symmetry": "B1", "area_percent_of_strongest": 3, "kinetic_energy_and_motion": "O 99%; stretches La–O"}, {"frequency_cm-1": 478, "symmetry": "A", "area_percent_of_strongest": 6, "kinetic_energy_and_motion": "O 98%; bends WO₆ groups"}, {"frequency_cm-1": 483, "symmetry": "B3", "area_percent_of_strongest": 4, "kinetic_energy_and_motion": "O 98%; bends WO₆ groups"}, {"frequency_cm-1": 486, "symmetry": "B3", "area_percent_of_strongest": 1, "kinetic_energy_and_motion": "O 99%; bends WO₆ groups"}, {"frequency_cm-1": 509, "symmetry": "B3", "area_percent_of_strongest": 10, "kinetic_energy_and_motion": "O 98%; bends WO₆ groups"}, {"frequency_cm-1": 511, "symmetry": "B1", "area_percent_of_strongest": 8, "kinetic_energy_and_motion": "O 99%; bends WO₆ groups"}, {"frequency_cm-1": 518, "symmetry": "A", "area_percent_of_strongest": 20, "kinetic_energy_and_motion": "O 99%; stretches La–O"}, {"frequency_cm-1": 530, "symmetry": "B2", "area_percent_of_strongest": 1, "kinetic_energy_and_motion": "O 99%; stretches W–O antisymmetrically"}, {"frequency_cm-1": 531, "symmetry": "B1", "area_percent_of_strongest": 2, "kinetic_energy_and_motion": "O 99%; stretches W–O antisymmetrically"}, {"frequency_cm-1": 538, "symmetry": "B2", "area_percent_of_strongest": "<1", "kinetic_energy_and_motion": "O 98%; bends WO₆ groups"}, {"frequency_cm-1": 550, "symmetry": "B3", "area_percent_of_strongest": 7, "kinetic_energy_and_motion": "O 100%; stretches W–O antisymmetrically"}, {"frequency_cm-1": 551, "symmetry": "B2", "area_percent_of_strongest": 8, "kinetic_energy_and_motion": "O 99%; bends WO₆ groups"}, {"frequency_cm-1": 554, "symmetry": "A", "area_percent_of_strongest": 10, "kinetic_energy_and_motion": "O 94%; stretches W–O antisymmetrically"}, {"frequency_cm-1": 557, "symmetry": "B1", "area_percent_of_strongest": 3, "kinetic_energy_and_motion": "O 99%; stretches La–O"}, {"frequency_cm-1": 563, "symmetry": "A", "area_percent_of_strongest": 6, "kinetic_energy_and_motion": "O 98%; stretches La–O"}, {"frequency_cm-1": 584, "symmetry": "B1", "area_percent_of_strongest": "<1", "kinetic_energy_and_motion": "O 97%; stretches La–O"}, {"frequency_cm-1": 590, "symmetry": "B2", "area_percent_of_strongest": "<1", "kinetic_energy_and_motion": "O 94%; stretches W–O antisymmetrically"}, {"frequency_cm-1": 594, "symmetry": "B3", "area_percent_of_strongest": 1, "kinetic_energy_and_motion": "O 96%; stretches W–O antisymmetrically"}, {"frequency_cm-1": 600, "symmetry": "A", "area_percent_of_strongest": 2, "kinetic_energy_and_motion": "O 98%; stretches W–O antisymmetrically"}, {"frequency_cm-1": 606, "symmetry": "B2", "area_percent_of_strongest": 3, "kinetic_energy_and_motion": "O 98%; stretches W–O antisymmetrically"}, {"frequency_cm-1": 615, "symmetry": "B1", "area_percent_of_strongest": 7, "kinetic_energy_and_motion": "O 95%; stretches W–O antisymmetrically"}, {"frequency_cm-1": 640, "symmetry": "A", "area_percent_of_strongest": "<1", "kinetic_energy_and_motion": "O 96%; stretches W–O antisymmetrically"}, {"frequency_cm-1": 645, "symmetry": "B2", "area_percent_of_strongest": 10, "kinetic_energy_and_motion": "O 93%; stretches W–O antisymmetrically"}, {"frequency_cm-1": 665, "symmetry": "B1", "area_percent_of_strongest": "<1", "kinetic_energy_and_motion": "O 96%; stretches W–O antisymmetrically"}, {"frequency_cm-1": 686, "symmetry": "B3", "area_percent_of_strongest": "<1", "kinetic_energy_and_motion": "O 90%; stretches W–O antisymmetrically"}, {"frequency_cm-1": 706, "symmetry": "B3", "area_percent_of_strongest": 2, "kinetic_energy_and_motion": "O 94%; stretches W–O antisymmetrically"}, {"frequency_cm-1": 804, "symmetry": "B1", "area_percent_of_strongest": "<1", "kinetic_energy_and_motion": "O 99%; stretches W–O symmetrically"}, {"frequency_cm-1": 806, "symmetry": "A", "area_percent_of_strongest": 100, "kinetic_energy_and_motion": "O 100%; stretches W–O symmetrically"}, {"frequency_cm-1": 811, "symmetry": "B2", "area_percent_of_strongest": "<1", "kinetic_energy_and_motion": "O 99%; stretches W–O symmetrically"}, {"frequency_cm-1": 817, "symmetry": "B3", "area_percent_of_strongest": "<1", "kinetic_energy_and_motion": "O 98%; stretches W–O"}], "optical_modes_by_where_symmetry_allows_them": {"Raman": "27A", "Raman and infrared": "26B1 + 26B2 + 26B3"}, "mean_electronic_permittivity": 4.41}, "ground_state": {"method": "r²SCAN", "program": "dft", "energy_above_hull_meV_per_atom": 0, "magnetic_order": "none"}, "notes_on_the_results": {"notes": ["In the vibration at 806 cm⁻¹, with the largest move of an atom taken as 0.1 Å, the first-order changes of length include +0.05 to +0.10 Å for W–O (1.86 to 2.01 Å long, and changing most at 1.86) and −0.09 to 0.00 Å for La–O (2.36 to 2.68 Å long, and changing most at 2.49).", "For the three strongest lines, the sites with at least 15% of the kinetic energy are: O2 (31%), O3 (18%) and O4 (17%) in the A line at 806 cm⁻¹; O1 (38%) and O4 (25%) in the A line at 471 cm⁻¹; O6 (35%), O3 (29%) and O1 (27%) in the A line at 518 cm⁻¹. An element's sites are numbered in the structure's order."]}, "run_times": {"this_property": ["r²SCAN DFPT Γ-point phonons, permittivity and Born charges with their ground state (36 atoms, 24 k-points, further k-points of its own for the field's response): 2.5 min on 16 vCPUs (AMD EPYC).", "r²SCAN DFPT Raman tensors and χ⁽²⁾ with their ground state (36 atoms, 12 k-points, 16-point k-mesh for the density and further k-points of its own for the field's response): 1.8 min on 16 vCPUs (AMD EPYC).", "Together these used 68 vCPU-minutes."]}}